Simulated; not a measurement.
{"formula": "CrSiTe3", "space_group": "R-3", "property": "electronic permittivity and Born charges", "method": {"name": "HSE06 perturbation theory, with the ions held, on the structure from r²SCAN+rVV10, in its magnetic order", "program": "dft", "known_error": "In our tests of HSE06 on 15 magnetic insulators, beside four in which it gave no value or didn't finish, the electronic permittivity was typically 6% from the measured one, and no crystal's mean error was much over 10%, except in two compounds of Eu, whose values were 20 and 51% too high, but no tested crystal was made of layers or chains."}, "notes": ["The structure's stability wasn't tested in HSE06.", "The values leave out spin–orbit coupling.", "The remaining notes are on the crystal's structure and ground state.", "Without a U, the gap in r²SCAN+rVV10 of a compound with moments on an open d shell can be several times too narrow.", "With spin–orbit coupling a gap in r²SCAN+rVV10 is usually too narrow, so it needn't be nearer the real one than the gap without.", "r²SCAN+rVV10 can choose the wrong magnetic order, or give one to a crystal that really has none."], "caution": "Some of these results are doubtful; see the notes after them.", "values": {"electronic_permittivity": null, "refractive_index": null, "principal_refractive_indices": null, "birefringence": null, "reflectance_below_the_gap": null, "electronic_polarisability_Å3_per_formula_unit": null, "electronic_permittivity_tensor": null, "born_charges_e": null}, "structure": {"cell": {"a": 6.81, "c": 20.846}, "sites": [["Cr", "6c", 0, 0, 0.166], ["Si", "6c", 0, 0, 0.4455], ["Te", "18f", 0.0023, 0.3612, 0.4174]], "relaxed_in": "r²SCAN+rVV10", "starting_structure": "a calculated one from the Materials Project"}, "ground_state": {"method": "r²SCAN+rVV10", "program": "dft", "energy_above_hull_meV_per_atom": 0, "magnetic_order": "ferromagnetic"}, "notes_on_the_results": {"notes": ["The numbers that follow are only as calculated, and are too unsure to count as results. The response to a field didn't converge with the k-points of our usual mesh, nor with those of a finer one.", "Electronic permittivity ε∞, with the ions held: 12.39 in the plane of a and b and 7.18 along c, with a mean of 10.65. Well below the gap and above the vibrations, the mean gives a refractive index of 3.264, and the birefringence is 0.841, with the lower index for a field along c.", "Born charges in e, as means over directions: Cr +1.12 (principal values +0.37, +1.50 and +1.50), Si +1.39 (principal values +0.13, +2.02 and +2.02), Te −0.84 (principal values −1.30, −1.19 and −0.03).", "Where the gap without exact exchange is narrow or closed, as it is here, HSE06's electronic permittivity can be far off."]}, "run_times": {"this_property": ["HSE06 single point (10 atoms, 50 k-points, spin-polarised): 34 s on 16 vCPUs (AMD EPYC).", "HSE06 DFPT permittivity and Born charges with their ground state, 2 runs (10 atoms, spin-polarised): 33 min (50 k-points) and 61 min (100 k-points) on 32 vCPUs (AMD EPYC).", "PBEsol+U single point, 13 runs (10 atoms, spin-polarised): from 6 s (25 k-points, light settings) to 29 s (50 k-points) on 4 vCPUs (AMD EPYC), summing to 3.5 min.", "PBEsol+U search for the lowest filling of the orbitals, 2 runs (10 atoms, 16 k-points, spin-polarised, light settings): 5 to 67 s each on 4 vCPUs (AMD EPYC).", "PBEsol+U single point with band energies, 3 runs (10 atoms, 196 k-points, spin-polarised): from 12 s (bands at 30 k-points) to 15 s (bands at 61 k-points) on 16 vCPUs (AMD EPYC), summing to 41 s.", "Together these used 51 vCPU-hours."]}}